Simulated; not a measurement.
{"formula": "BaZr0.238Sn0.762O3", "space_group": "Pm-3m", "property": "random alloy", "of": {"alloy": "BaZr1-xSnxO3", "x": 0.762}, "method": {"name": "r²SCAN on a special quasirandom cell of 105 atoms, at 0 K and without the entropy of mixing; the gap is HSE06's without spin–orbit coupling, self-consistent on one k-point, plus what a dense mesh adds in the end members, and with degenerate band edges averaged", "program": "The DFT code, and icet 4.0 for the arrangement", "known_error": "In our tests on seven alloys with a gap and no moments, whose interaction parameters were between 0 and 0.25 eV, those lay 0.03 eV from measured or fitted values on average, usually above."}, "notes": ["In our tests two codes' mixing energies differed by up to 1.3 meV per atom, which here would be 0.04 eV in the interaction parameter.", "The distances are means over each shared site's 6 nearest atoms.", "Our list of phases has no other structure of this formula, so none was compared."], "values": {"band_gap_eV": null, "end_members_gaps_in_this_structure_eV": {"BaZrO3": 4.69, "BaSnO3": 2.51}, "mixing_energy_meV_per_atom": -11.4, "interaction_parameter_eV_per_shared_site": -0.313, "formation_energy_eV_per_atom": -2.744, "density_g_per_cm3": 6.92, "volume_Å3_per_atom": 14.28, "volume_above_vegards_law_percent": 0.0, "mean_nearest_neighbour_distances_Å": {"Zr–O": 2.09, "Sn–O": 2.07}}, "structure": {"cell": {"a": 4.148}, "sites": [["Ba", "1a", 0, 0, 0], [{"Zr": 0.238, "Sn": 0.762}, "1b", 0.5, 0.5, 0.5], ["O", "3c", 0, 0.5, 0.5]], "relaxed_in": "r²SCAN", "starting_structure": "one between the relaxed BaZrO3 and BaSnO3, both begun in the structure of BaZrO3, which is a measured one from the Crystallography Open Database"}, "ground_state": {"method": "r²SCAN", "program": "dft", "energy_above_hull_meV_per_atom": 2}, "notes_on_the_results": {"notes": ["Its gap in HSE06 has no value. Taken as they stand, this cell's levels give 3.62 eV, but that is 0.6 eV above the line between the end members' gaps, and so small a cell probably lacks the clusters that would narrow it.", "Among measured and predicted phases the hull is of Ba3ZrSn2O9 (P-3m1) and BaSnO3 (Pm-3m), and lies 13 meV per atom below the end members in this structure, from which the mixing energy is taken.", "The structure is the supercell's average, in BaZrO3's symmetry, and the atoms lie up to 0.03 Å from its sites. A learned potential took the relaxation's first steps, and DFT finished it.", "The formation energy is relative to bcc Ba, grey Sn, ω-Zr (lower in r²SCAN than its usual form) and O₂ molecules."]}, "run_times": {"this_property": ["r²SCAN single point, 6 runs (5 atoms): from 3 s (500 k-points) to 8 s (168 k-points) on 4 vCPUs (AMD EPYC), summing to 33 s.", "r²SCAN relaxation, 2 runs (5 atoms, 128 k-points, 4 steps): 3 to 6 s each on 4 vCPUs (AMD EPYC).", "r²SCAN relaxation (105 atoms, 2×2×2 k-mesh, 4 steps): 80 s on 16 vCPUs (AMD EPYC).", "r²SCAN single point with band energies, 6 runs (5 atoms): from 2 s (128 k-points, bands at 4 k-points) to 9 s (128 k-points, bands at 49 k-points) on 4 vCPUs, summing to 30 s.", "r²SCAN single point with band energies (105 atoms, 1 k-point, bands at 2 k-points): 17 s on 16 vCPUs (AMD EPYC).", "The learned potential PET-MAD, first guess at the structure, which DFT may not use (5 atoms): 15 s on 4 vCPUs (AMD EPYC).", "The learned potential PET-MAD, relaxations of the shaken end members, with the choice of their supercell (105 atoms): 60 s on 4 vCPUs (Intel Xeon).", "HSE06 single point with band energies, 4 runs (5 atoms, bands at 2 k-points): from 7 s (5×5×5 k-mesh) to 12 s (21 k-points) on 16 vCPUs (AMD EPYC), summing to 37 s.", "icet and the learned potential PET-MAD, search for a special quasirandom structure, and its relaxation to start DFT from (105 atoms): 38 s on 4 vCPUs (Intel Xeon).", "r²SCAN+SOC single point with band energies, 2 runs (5 atoms, 21 k-points, bands at 2 k-points): 6 to 8 s each on 4 vCPUs (AMD EPYC).", "r²SCAN+SOC single point with band energies (105 atoms, 1 k-point, bands at 2 k-points): 93 s on 16 vCPUs (AMD EPYC).", "HSE06 single point with unfolded bands (105 atoms, 1 k-point, bands at 2 k-points): 18 min on 16 vCPUs (AMD EPYC).", "Together these used 6.1 vCPU-hours.", "Its runs, timed or not, include those on its pure end members."]}}